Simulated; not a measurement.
{"formula": "CePt2", "space_group": "Fd-3m", "property": "electric field gradients and quadrupole couplings", "method": {"name": "r²SCAN", "program": "dft", "known_error": "These runs use the DFT code's usual PAW data, as the ground state did."}, "notes": ["The gradients are for atoms at rest. Vzz is the tensor's principal value of largest size.", "Spin–orbit coupling is left out, which can move the gradients at and beside Ce and Pt. In our tests it moved some heavy elements' by next to nothing, and Bi's in Bi₂Se₃ by over half.", "We haven't compared a gradient at Pt with measurement, so the known error doesn't cover it.", "The gradients are those of the magnetic state, whose order, uneven filling of the orbitals or slight distortion can give a site a gradient or an asymmetry that the structure's symmetry forbids. Where it makes a site's atoms differ, the largest is given.", "The remaining notes are on the crystal's structure and ground state.", "r²SCAN leaves the 4f electron of trivalent Ce at the Fermi level, which can make an insulator a metal. A partly filled 4f shell has several states in r²SCAN, and a calculation can end in one that is up to 0.1 eV per atom above the lowest.", "r²SCAN can give a metal moments that are too large, or that the real one lacks, and can choose the wrong order."], "caution": "The crystal's structure or ground state is in some doubt; see the notes after the results.", "structure": {"origin_choice": 2, "cell": {"a": 7.761}, "sites": [["Ce", "8a", 0.125, 0.125, 0.125], ["Pt", "16d", 0.5, 0.5, 0.5]], "relaxed_in": "r²SCAN", "starting_structure": "a calculated one from the Materials Project"}, "values": {"sites": {"Ce": {"Vzz_1e21_V_per_m2": 0.0}, "Pt": {"Vzz_1e21_V_per_m2": -22.2, "asymmetry": 0.0, "Vzz_axis": "along ⟨111⟩"}}}, "ground_state": {"method": "r²SCAN", "program": "dft", "energy_above_hull_meV_per_atom": 0, "magnetic_order": "ferromagnetic", "kind_of_order_is_decided_in_this_method": false}, "notes_on_the_results": {"notes": ["Among the atoms of Pt, Vzz lies along 4 different directions.", "By Löwdin's projections in the DFT code, Pt's d orbitals hold 8.92 electrons, and dxy + dx²−y² − (dxz + dyz)/2 − dz² is +0.09, with z along the axis of Vzz. These counts move charge from anions to cations, so they compare only between sites with like neighbours, and to about 0.03 electron. A positive imbalance makes Vzz more positive, but uneven p orbitals, which aren't counted, often outweigh it.", "The gradient at Pt is what is left of large parts that cancel.", "The remaining notes are on the crystal's structure and ground state.", "Spin–orbit coupling takes the ground state's density of states at the Fermi level from 0.45 to 0.65 per eV per atom. So large a change may come from a sharp peak, and is then unreliable."]}, "run_times": {"this_property": ["r²SCAN single point with electric field gradients (6 atoms, 15×15×15 k-mesh, spin-polarised): 87 s on 4 vCPUs (Intel Xeon).", "r²SCAN single point with electric field gradients on a coarser k-mesh as a check (6 atoms, 12×12×12 k-mesh, spin-polarised): 48 s on 4 vCPUs (Intel Xeon).", "r²SCAN single point (6 atoms, 1,024 k-points, spin-polarised): 56 s on 4 vCPUs (AMD EPYC).", "Together these used 13 vCPU-minutes."]}}